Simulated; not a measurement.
{"property": "adsorption energy", "adsorbate": "ZnMe2", "adsorbate_name": "dimethylzinc", "adsorbate_formula": "C2H6Zn", "surface": "bare Rh(111)", "series": ["Adsorption of ZnMe2 on the close-packed faces of bare metals, changing the metal"], "definition": "The energy of the slab with one adsorbate, less those of the relaxed clean slab and the free adsorbate, so that a negative one means binding. It has no zero-point, thermal or spin–orbit term.", "method": "Plane-wave PAW DFT, with a dipole correction and Gaussian smearing of 0.2 eV, extrapolated to none. r²SCAN+rVV10 relaxed the slabs at a cutoff of 570 eV with a shifted 2×2 mesh, and their energies are single points with a Γ-centred 3×3 mesh. rev-vdW-DF2 and vdW-DF2 each relaxed the lowest structure and its references again, with no search of its own (so a looser form may be lower in it) and with the slab scaled to its own lattice, at 510 eV (570 for vdW-DF2). The free adsorbate is in a box, at Γ with 0.01 eV of smearing, relaxed from a conformer that the learned potential OrbMol chose. The DFT code's cutoffs are the middle of a smooth edge, and its single points have its search for lower electronic states. The slab's runs have no spin, though r²SCAN+rVV10 would lower the clean one's free energy at this smearing by 0.10 eV by making it magnetic, which is probably an artefact.", "slab": "The slab was cut from the bulk crystal, with 4 atomic layers. The lowest 2 are held at the bulk's places. Its cell has 64 Rh, and one adsorbate on one side, which is 1.01 per nm².", "search": "The learned potential PET-MAD with D3 and another learned potential proposed poses from 240 starts and 48 further moves. DFT took a few steps in 18 trials, and went on to relax 8. The search was for the whole molecule, and didn't look for its reactions, whose products may lie much lower. Starts were put in contact, so a barrier may lie between the gas and a structure here.", "known_errors": "Against 21 measured energies of atoms, CH₃, CO and NO on late transition metals, most at a higher coverage than ours, r²SCAN+rVV10 failed our check. It missed them by 0.55 eV on average (23% of their mean), always binding too strongly, and changes between like cases by 0.14 eV (38%). The other methods' errors in the energies were 20% in rev-vdW-DF2, 8% in vdW-DF2 and 8% in RPBE. For CO and NO alone r²SCAN+rVV10's error was 51%, and it put CO on another site on 4 of 5 metals where it is measured on top. None of those adsorbates had Zn. Against the RPA on its own structures, on Cu, Ru, Mo and TiN, r²SCAN+rVV10 bound molecules more strongly by 0.42 eV on average (44%, in 38 cases), and atoms and radicals by 0.45 eV (12%, in 17). rev-vdW-DF2 did so by 21% and 13%. In 70 random cases, two searches that were at least as thorough as this one differed by over 0.05 eV in five (by up to 1.2 eV, or about 50%), and in a sixth only one of them found a minimum with the molecule whole. So a lower structure is missed in a few per cent or more. In 25 cases, 1.3 to 2 times the area moved the energy by 0.02 eV on average (1%), and 0.19 at most. On ten metallic faces two more held layers moved CO's and O's energies by 0.06 eV on average (2%), and by 0.13 at most.", "outcome": "No start stayed whole when DFT relaxed it, even one that began with no bond to the surface, so there is no value for the whole adsorbate. The rest is for the lowest product of those starts or of the same at other sites, which needn't be the lowest that there is.", "energy_of_that_product_eV": {"r²SCAN+rVV10": -2.28, "rev-vdW-DF2": -1.95, "vdW-DF2": -1.36}, "agreement": "The 3 functionals agree on the sign. They span 0.92 eV, or 40% of r²SCAN+rVV10's value.", "in_r²SCAN+rVV10": {"geometry": {"about": "A bond here is a distance within 0.4 Å of the sum of two covalent radii, or 0.3 Å with H.", "binding": "It is split into CH3Zn (bonded to the surface's Rh) and CH3 (bonded to the surface's Rh). Within the adsorbate 1 Zn–C bond opened.", "bonds_to_the_surface": {"adsorbate Zn (which had bonds to 2 C) to surface Rh": {"ang": [2.58, 2.58, 2.59], "bond_index_ICOBI": [0.17, 0.17, 0.17]}, "adsorbate C (which had bonds to 3 H and 1 Zn) to surface Rh": {"ang": [2.23, 2.25, 2.25], "bond_index_ICOBI": [0.3, 0.28, 0.28]}}, "height_of_its_lowest_C_over_the_outermost_Rh_ang": 1.65, "its_most_changed_bonds_free_and_adsorbed_ang": {"C–H": [[1.092, 1.118], [1.092, 1.116], [1.092, 1.115], [1.092, 1.091]], "Zn–C": [[1.914, 1.939]]}, "largest_move_in_the_slab_but_for_H_ang": {"Rh": 0.05}, "shortest_distance_to_its_periodic_images_ang": 5.83}, "rVV10's_term_within_the_whole_eV": -0.46, "bader_charges_e": {"net_on_the_adsorbate's_atoms": 0.04, "at_its_closest_bonds_before_and_after": {"adsorbate Zn (which had bonds to 2 C)": [0.8, 0.6], "adsorbate C (which had bonds to 3 H and 1 Zn)": [-0.37, -0.36], "surface Rh": [-0.06, -0.15]}}, "dipole_of_the_free_adsorbate_debye": 0.0, "work_function_clean_and_covered_eV": [5.23, 4.9], "d_band_centre_of_the_clean_site_from_the_fermi_level_eV": {"Rh": -1.91}, "other_relaxed_structures": [{"binding": "It is split into CH3Zn (bonded to the surface's Rh) and CH3 (bonded to the surface's Rh). Within the adsorbate 1 Zn–C bond opened.", "energy_from_the_same_zero_eV": -2.22}], "structure": {"about": "In Å, from the slab's nearest atom, with z along the outward normal.", "cell_ang": [[10.714, 0.0, 0.0], [-5.357, 9.279, 0.0], [0.0, 0.0, 27.0]], "adsorbate": ["Zn -1.36 -5.43 2.03", "C -1.37 -0.76 1.62", "H -1.37 -1.79 2.06", "H -2.26 -0.24 2.06", "H -0.47 -0.24 2.03", "C -1.35 -5.37 3.96", "H -1.24 -6.38 4.36", "H -0.52 -4.75 4.31", "H -2.29 -4.95 4.32"], "nearest_atoms_of_the_slab": ["Rh 0.00 0.00 0.00", "Rh -2.72 0.00 0.01", "Rh -1.36 -2.34 0.01", "Rh -1.35 -6.99 -0.03", "Rh -2.72 -4.64 -0.03", "Rh 0.00 -4.64 -0.03", "Rh -1.36 2.35 -0.05", "Rh -4.07 -2.34 -0.04", "Rh 1.35 -2.35 -0.04", "Rh -4.03 -6.96 -0.03", "Rh 1.32 -6.96 -0.03", "Rh -5.38 -0.01 -0.04", "Rh 2.67 -0.01 -0.04"]}}, "as_the_other_functionals_relaxed_it": {"rev-vdW-DF2": {"lattice_longer_by_percent": 0.6, "bond_from_its_Zn_to_Rh_ang": 2.61}, "vdW-DF2": {"lattice_longer_by_percent": 4.3, "bond_from_its_C_to_Rh_ang": 2.13}}, "orbital_levels_from_the_vacuum_eV": {"about": "An empty level within 1.2 eV of the vacuum is left out.", "r²SCAN+rVV10": {"free_adsorbate": {"highest_filled": -6.28}}}, "runs_below": "They are those on the slab with its adsorbate, and any that ran out of memory. The references' had like inputs, and are left out with their warnings. The first steps were stopped after six on purpose, which the DFT code can call a failure.", "run_times": ["relaxations with a learned potential, and not DFT (73 atoms): 24 s on one shared H100.", "search for poses with the learned potential PET-MAD-S 1.6.0 and D3 (73 atoms): 1,011 s on 16 vCPUs (AMD EPYC).", "r²SCAN+rVV10 first steps from several poses in the DFT code, 5 runs (73 atoms): 231 to 3,423 s each on 8 vCPUs (AMD EPYC, Intel Xeon).", "r²SCAN+rVV10 relaxation, 8 runs (73 atoms): 374 to 1,069 s each on 8 vCPUs (AMD EPYC, Intel Xeon).", "r²SCAN+rVV10 single point, 2 runs (73 atoms): 1,084 to 2,213 s each on 8 vCPUs (Intel Xeon).", "rev-vdW-DF2 relaxation (73 atoms): 336 s on 8 vCPUs (Intel Xeon).", "rev-vdW-DF2 single point (73 atoms): 238 s on 8 vCPUs (Intel Xeon).", "vdW-DF2 relaxation (73 atoms): 566 s on 8 vCPUs (AMD EPYC).", "vdW-DF2 single point (73 atoms): 112 s on 8 vCPUs (AMD EPYC)."]}